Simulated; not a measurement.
{"formula": "Ta2Nb5V", "space_group": "I4/mmm", "property": "magnetic ground state among collinear orders", "method": {"name": "r²SCAN", "program": "dft", "known_error": "On metals of V to Ni other than oxides and halides in our tests, it told rightly whether a magnet has a net moment or is an antiferromagnet in 82 of 96, made strong magnets' net moments 14% too large on average, and gave moments to 13 of 22 that have no magnetic order. Its competing phases and elements may have used any of our builds. Put on one zero, their energies agreed within 0.13 meV per atom in nine of ten, but about one magnetic run in fifty ended in another state."}, "notes": ["The moments are spins alone, and a site's is that within a sphere whose radius is about 0.4 of its atom's shortest bond.", "A label such as Nb2 counts that element's sites, in the structure's order.", "The values with spin–orbit coupling rest on a further run, with no atom moved and the spins started along c. All the others leave it out.", "Plain r²SCAN's moments in the antiferromagnetic metals that we tested were about right where the measured ones are large, but 1 to 2 μB too high where those are about 2 μB or less. Plain r²SCAN also gives moments, small or large, to many metals that have no magnetic order."], "caution": "Some of these results are doubtful; see the notes after them.", "values": {"magnetic_order": "antiferromagnetic", "kind_of_order_is_decided_in_this_method": true, "net_moment_μB_per_formula_unit": 0.0, "site_moments_μB": {"Ta": [0.05, -0.05], "Nb2": [0.1, -0.1, 0.03, -0.03], "V": [1.56, -1.56]}, "with_spin_orbit": {"sizes_of_spin_moments_μB": {"V": 1.56}}, "without_it_on_the_same_k_points": {"sizes_of_spin_moments_μB": {"V": 1.56}}, "list_of_orders": [{"order": "the ground state's order (spins opposed in half of the V–V pairs at 4.64 Å and half at 7.32 Å)", "energy_meV_per_magnetic_atom": -35}, {"order": "parallel spins", "energy_meV_per_magnetic_atom": 0}, {"order": "spins opposed in none of the V–V pairs at 4.64 Å and all at 7.32 Å", "energy_meV_per_magnetic_atom": 21}, {"order": "spins opposed in all of the V–V pairs at 4.64 Å and half at 7.32 Å", "energy_meV_per_magnetic_atom": 34}]}, "structure": {"cell": {"a": 4.631, "c": 13.145}, "sites": [["Ta", "4e", 0, 0, 0.2503], ["Nb", "2a", 0, 0, 0], ["Nb", "8g", 0, 0.5, 0.1227], ["V", "2b", 0, 0, 0.5]], "relaxed_in": "r²SCAN", "starting_structure": "a calculated one from the Alexandria database"}, "ground_state": {"method": "r²SCAN", "program": "dft", "energy_above_hull_meV_per_atom": 49}, "notes_on_the_results": {"notes": ["By their coarse meshes of k-points, the list's energies can be several meV off.", "Spins are opposed in half of the V–V pairs at 4.63 Å and in all at 6.55 Å. The spins form alternating (101) layers, 4.4 Å apart.", "This is the lowest state found from five collinear starts. The list's distances and energies, per V, are from rougher runs with fewer k-points, on the structure relaxed from parallel spins. With the two compared states relaxed and with the full k-points, this state lies 30 meV per V below parallel spins. The list leaves out the state without moments, which lies at +75."]}}